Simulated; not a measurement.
{"formula": "ZnSnP2", "space_group": "I-42d", "property": "relaxed structure and ground state", "method": {"name": "vdW-DF2", "program": "VASP 6.6.1", "in_general": "The crystal is relaxed with density functional theory in VASP, a plane-wave PAW code, using vdW-DF2, a nonlocal van der Waals functional, with spin. DFT starts from a learned potential's guess (PET-MAD or PET-OMat) where that lies near the starting structure, and from the starting structure too where the guess goes far. A few collinear magnetic orders are tried wherever a moment survives, and the relaxation keeps the starting symmetry unless such an order lowers it. All this is at 0 K, for perfectly ordered crystals, without zero-point energy, spin–orbit coupling or a Hubbard U. VASP gives the energies, forces and stresses, and our own optimiser moves the atoms and the cell, with the stress corrected for the finite cutoff."}, "values": {"volume_Å3_per_atom": 25.1, "density_g_per_cm3": 4.07, "formation_energy_eV_per_atom": -0.228, "band_gap_eV": 0.11, "least_direct_gap_eV": 0.11, "magnetic_order": "none"}, "structure": {"cell": {"a": 5.851, "c": 11.733}, "sites": [["Zn", "4a", 0, 0, 0], ["Sn", "4b", 0, 0, 0.5], ["P", "8d", 0.229, 0.25, 0.125]], "relaxed_in": "vdW-DF2", "starting_structure": "a calculated one from the Materials Project", "before_relaxation": {"space_group": "I-42d", "cell": {"a": 5.648, "c": 11.324}, "sites": [["Zn", "4a", 0, 0, 0], ["Sn", "4b", 0, 0, 0.5], ["P", "8d", 0.2286, 0.25, 0.125]]}}, "notes_on_the_results": {"notes": ["Relaxed ZnSnP₂: space group I-42d, 8 atoms in the primitive cell, 25.10 Å³ per atom, 4.07 g/cm³", "Neighbours: Zn has 4 P at 2.47 Å [ZnP₄ tetrahedron]. Sn has 4 P at 2.61 Å [SnP₄ tetrahedron]. P has 2 Zn at 2.47 Å and 2 Sn at 2.61 Å.", "Formation energy: −0.228 eV per atom, from hcp Zn (space group P6_3/mmc), grey Sn (space group Fd-3m) and black P (space group Cmce; measured enthalpies start from red P or else from white P, which lies higher).", "Magnetism: no moments survive from a start with parallel spins.", "Band gap (vdW-DF2): 0.11 eV, direct, at Γ."]}, "run_times": {"this_calculation": ["VASP, vdW-DF2 single point, 3 runs (8 atoms): from 32 s (32 k-points, spin-polarised, light settings) to 57 s (128 k-points) on 16 vCPUs (AMD EPYC), summing to 2.1 min.", "The learned potential PET-OMat, finite-difference Hessian to precondition DFT's relaxation (8 atoms): 11 s on 4 vCPUs (AMD EPYC).", "VASP, vdW-DF2 relaxation (8 atoms, 75 k-points, 3 steps): 70 s on 16 vCPUs (AMD EPYC).", "VASP, vdW-DF2 single point with band energies (8 atoms, 5×5×5 k-mesh, bands at 76 k-points): 86 s on 16 vCPUs (Intel Xeon).", "Together these used 76 vCPU-minutes."]}}